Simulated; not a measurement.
{"formula": "Sr2RhIrSn4", "space_group": "Amm2", "property": "relaxed structure and formation energy", "method": {"name": "r²SCAN", "program": "dft", "known_error": "On alloys and other crystals with few anions or none in our tests, it missed measured formation enthalpies by 0.05 eV per atom and volumes by 1.5% on average. Its competing phases and elements may have used any of our builds. Put on one zero, their energies agreed within 0.13 meV per atom in nine of ten, but about one magnetic run in fifty ended in another state."}, "notes": ["A learned potential took the relaxation's first steps, and DFT finished it. No distortion of lower symmetry was looked for, except any that an order of spins or orbitals brings, so the crystal may be unstable against one.", "The values with spin–orbit coupling rest on a further run, with no atom moved. All the others leave it out.", "The hull is built from a list of measured and predicted phases of these elements, in the same method. Most of those were relaxed by a learned potential and then loosely by DFT, which in a few left the potential's cell as it was.", "In our tests the cohesive energies of 22 transition metals missed by 0.4 eV per atom on average, and a compound carries its elements' errors in proportion.", "The states at the Fermi level are averaged over about 0.1 eV.", "A label such as Sr1 counts that element's sites, in the structure's order.", "The formation energy is relative to fcc Sr (ferromagnetic in r²SCAN, unlike the real metal; the moments lower that metal by about 8 meV per Sr atom), fcc Rh, fcc Ir and grey Sn.", "Our list of phases has no other structure of this formula, so none was compared.", "r²SCAN puts grey tin, the reference for Sn, about 0.1 eV per atom too far below white tin, the metal (against the real difference in Mehl et al., arXiv:2010.07168). So a metal's formation energy can be about 0.1 eV too high for each Sn atom, as our fit to measured intermetallics also finds, with a wide scatter. That changes its energy above the hull only where elemental Sn is a competing phase."], "values": {"formation_energy_eV_per_atom": -0.644, "energy_above_hull_meV_per_atom": 2, "cohesive_energy_eV_per_atom": 4.29, "band_gap_eV": 0.0, "states_at_fermi_level_per_eV_per_atom": 0.42, "unenhanced_sommerfeld_coefficient_mJ_per_K2_per_mol_of_atoms": 1.0, "density_g_per_cm3": 8.03, "volume_Å3_per_atom": 24.42, "magnetic_order": "none", "formation_energy_with_spin_orbit_eV_per_atom": -0.638, "band_gap_with_spin_orbit_eV": 0.0, "states_at_fermi_level_with_spin_orbit_per_eV_per_atom": 0.43, "dimensions_of_bonding": 3, "is_polar": true, "nearest_neighbours_Å": {"Rh–Sn": 2.73, "Ir–Sn": 2.75, "Sr–Ir": 3.2, "Sr–Rh": 3.2}, "neighbours": {"Sr1": "3 Rh (1 at 3.20 and 2 at 3.43 Å), 10 Sn (4 at 3.37, 4 at 3.66 and 2 at 3.67 Å) and 2 Sr at 4.07 Å", "Sr2": "3 Ir (1 at 3.20 and 2 at 3.43 Å), 10 Sn (4 at 3.37, 2 at 3.64 and 4 at 3.68 Å) and 2 Sr at 4.07 Å", "Rh": "6 Sn (2 at 2.73 and 4 at 2.75 Å) and 3 Sr (1 at 3.20 and 2 at 3.43 Å)", "Ir": "6 Sn at 2.75 Å and 3 Sr (1 at 3.20 and 2 at 3.43 Å)", "Sn1": "2 Rh at 2.75 Å, 1 Ir at 2.75 Å, 3 Sn (1 at 3.05 and 2 at 3.18 Å) and 5 Sr (2 at 3.37, 2 at 3.66 and 1 at 3.67 Å)", "Sn2": "1 Rh at 2.73 Å, 2 Ir at 2.75 Å, 3 Sn (1 at 3.06 and 2 at 3.18 Å) and 5 Sr (2 at 3.37, 1 at 3.64 and 2 at 3.68 Å)"}, "lowest_mixture_of_other_formulas": [{"formula": "SrIrSn2", "space_group": "Cmcm", "share_of_atoms": 0.5, "formation_energy_eV_per_atom": -0.606, "structure_is_by_analogy": true}, {"formula": "SrRhSn2", "space_group": "Cmcm", "share_of_atoms": 0.5, "formation_energy_eV_per_atom": -0.685, "structure_is_by_analogy": true}], "energy_above_that_mixture_meV_per_atom": 2}, "structure": {"cell": {"a": 7.652, "b": 4.371, "c": 11.683}, "sites": [["Sr", "2a", 0, 0, 0], ["Sr", "2b", 0.5, 0, 0.1178], ["Rh", "2a", 0, 0, 0.2736], ["Ir", "2b", 0.5, 0, 0.8438], ["Sn", "4c", 0.1991, 0, 0.7146], ["Sn", "4c", 0.2998, 0, 0.4006]], "relaxed_in": "r²SCAN", "before_relaxation": {"source": "a calculated one from the Open Quantum Materials Database", "space_group": "Amm2", "cell": {"a": 7.692, "b": 4.417, "c": 11.525}, "sites": [["Sr", "2a", 0, 0, 0], ["Sr", "2b", 0.5, 0, 0.1252], ["Rh", "2a", 0, 0, 0.2757], ["Ir", "2b", 0.5, 0, 0.8489], ["Sn", "4c", 0.1997, 0, 0.7141], ["Sn", "4c", 0.2995, 0, 0.4086]]}}, "notes_on_the_results": {"notes": ["No lower state came from starting with parallel or opposed spins."]}, "run_times": {"relaxation_and_ground_state": ["The learned potential PET-MAD, first guess at the structure, which DFT may not use (8 atoms): 16 s on 4 vCPUs (AMD EPYC).", "r²SCAN single point, 6 runs (8 atoms): from 15 s (162 k-points, light settings) to 34 s (540 k-points) on 4 vCPUs, summing to 2.1 min.", "r²SCAN single point, 4 runs (16 atoms, 96 k-points, spin-polarised, light settings): 21 to 24 s each on 16 vCPUs (AMD EPYC), summing to 89 s.", "r²SCAN relaxation (8 atoms, 240 k-points, 6 steps): 14 s on 16 vCPUs (AMD EPYC).", "r²SCAN single point with band energies (8 atoms, 240 k-points, bands at 217 k-points): 17 s on 16 vCPUs (AMD EPYC).", "r²SCAN single point with density of states (8 atoms, 108 k-points, 864-point k-mesh for the density of states): 16 s on 16 vCPUs (AMD EPYC).", "r²SCAN+SOC single point with density of states (8 atoms, 108 k-points, 864-point k-mesh for the density of states): 43 s on 16 vCPUs (AMD EPYC).", "Together these used 57 vCPU-minutes."]}}